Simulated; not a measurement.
{"formula": "CaMgAg4Al2", "space_group": "R-3m", "property": "optical response and colour of a metal", "method": {"name": "r²SCAN", "program": "dft", "known_error": "In our tests on 21 metals, its reflectance near 633 nm missed the measured one by 4 percentage points in the median, but by 19 to 28 in copper, TiN and AuAl₂, and in an earlier test by 38 in VN."}, "notes": ["The spectrum is that of independent particles, without local fields or spin–orbit coupling. The free electrons' damping isn't calculated, but taken as 0.1 eV. The transitions between bands are smeared by 0.1 eV, and their lifetimes, which would smooth peaks and dips, are left out.", "A reflectance is a flat surface's at normal incidence, and the colour is that of its mirror reflection in daylight. They and ε are means over polarisations. The film is free-standing and has that mean ε, and the sunlight is AM1.5G. The sphere is far smaller than the wavelength, and a value for a range is a mean over photon energy. The dip is the lowest clear local minimum from 390 to 750 nm, and its place is only rough.", "r²SCAN puts the filled d bands of Ag too high, so any transitions from them begin too low, in a true metal by some tenths of an eV.", "The lowest plasmon is taken as the first energy at which ε₁ rises through zero with an ε₂ under 2, or under 5 if that zero is sharp. The strongest peak of energy loss can lie far higher. Over 8 eV ε₁ often grazes zero, so the plasmon can be many eV wide, and another zero could have counted. Its energy hasn't been tested against measurement."], "values": {"unscreened_plasma_energy_of_free_electrons_eV": 6.58, "least_unscreened_plasma_energy_over_polarisations_eV": 5.75, "polarisation_of_plasmon_and_onset": "across c", "lowest_plasmon_eV": 8.66, "interband_onset_eV": null, "reflectance_percent": {"450 nm": 52, "550 nm": 68, "633 nm": 76, "650 nm": 77}, "permittivity_at_633_nm": {"ε1": -14, "ε2": 10}, "dip_in_reflectance": {"wavelength_nm": 440, "reflectance_percent": 52}, "interband_ε2": {"0.5 eV": 57, "0.75 eV": 35, "1 eV": 25, "1.25 eV": 22, "1.5 eV": 20, "2 eV": 9.6, "3 eV": 10, "5 eV": 3.5}, "plasmonic_quality_−ε1/ε2_at_633_nm": 1.3, "colour_CIELAB": {"L*": 86, "a*": 2, "b*": 13, "C*": 13}, "sunlight_absorbed_by_an_opaque_piece_percent": 26, "daylight_through_a_10_nm_film_percent": 37, "width_of_hyperbolic_range_eV": 0.0, "absorption_of_a_small_sphere_in_water_um2_per_um3": {"400 to 700 nm": 23, "700 to 1350 nm": 3.2}, "mean_interband_ε2_from_800_to_2500_nm": 28}, "structure": {"cell": {"a": 4.566, "c": 25.27}, "sites": [["Ca", "3a", 0, 0, 0], ["Mg", "3b", 0, 0, 0.5], ["Ag", "6c", 0, 0, 0.1273], ["Ag", "6c", 0, 0, 0.3957], ["Al", "6c", 0, 0, 0.2438]], "relaxed_in": "r²SCAN", "starting_structure": "a calculated one from the Alexandria database"}, "ground_state": {"method": "r²SCAN", "program": "dft", "energy_above_hull_meV_per_atom": 87, "magnetic_order": "none"}, "notes_on_the_results": {"notes": ["The free electrons' plasma energy is 6.58 eV (7.0 across c and 5.8 along c). The plasmon is given for light polarised across c, where the crystal conducts best. With the transitions between bands, the lowest plasmon lies at 8.66 eV, where that polarisation's ε₁ rises through zero and ε₂, with the free electrons' part, is 1.7.", "Up to 8 eV, the mean ε₂ of the transitions between bands has a local peak of 11 at 3.1 eV. For light polarised across c, the ε₂ of the transitions between bands is already over 1 at 0.3 eV, the lowest energy that is looked at, so no onset is given. A clear window, in which it stays under 1 just above the plasmon, is looked for only where the plasmon lies under 5 eV.", "At 633 nm, depending on the polarisation, it reflects 79% across c and 71% along c, a contrast of 7 points by the unrounded values.", "The absorption of a small sphere of it in water has no strong, clear peak between 0.5 and 5 eV, but rises to 126 μm² per μm³ by 5 eV. The sphere's plasmon needs ε₁ near −3.5 and a small ε₂."]}, "run_times": {"this_property": ["r²SCAN single point with independent-particle optics (8 atoms, 400 k-points, 102 bands, k·p interpolation between the k-points): 55 s on 4 vCPUs (AMD EPYC)."]}}